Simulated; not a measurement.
{"formula": "Sr2GaNbO6", "space_group": "I4/m", "property": "Bader charges", "method": {"name": "r²SCAN, with Bader's analysis of the density", "program": "our DFT code", "known_error": "In our tests on over 100 crystals, our DFT code's and VASP's mean charges of an element differed by 0.01 e in the median, and by about 0.3 e at most, in perchlorates, where our DFT code's match a calculation with all the electrons."}, "notes": ["A Bader charge is not an oxidation state: in a salt it's usually smaller, and in an alloy it also counts how the atoms share the space.", "Our own script averages the atoms' charges, and gives any maximum of the density on a bond between two like atoms of a non-metal or metalloid to those atoms.", "The remaining notes are on the crystal's structure and ground state.", "In a wide-gap oxide of Ti, V, Nb, Ta, Mo or W, the gap in r²SCAN is typically 0 to 15% below the measured edge of absorption, by our tests."], "values": {"mean_charges_e": {"Sr": 1.63, "Ga": 2.03, "Nb": 2.84, "O": -1.36}, "mean_basin_volumes_Å3": {"Sr": 15.6, "Ga": 6.8, "Nb": 8.6, "O": 12.7}}, "structure": {"cell": {"a": 5.562, "c": 7.928}, "sites": [["Sr", "4d", 0, 0.5, 0.25], ["Ga", "2a", 0, 0, 0], ["Nb", "2b", 0, 0, 0.5], ["O", "4e", 0, 0, 0.2501], ["O", "8h", 0.2219, 0.2778, 0]], "relaxed_in": "r²SCAN", "starting_structure": "a calculated one from the Materials Cloud three-dimensional crystals database, as copied in the data set Massive Atomic Diversity"}, "ground_state": {"method": "r²SCAN", "program": "our DFT code", "energy_above_hull_meV_per_atom": 0, "magnetic_order": "none"}, "run_times": {"this_property": ["Our DFT code, r²SCAN single point with Bader charges (10 atoms, 300 k-points): 8 s on 4 vCPUs (AMD EPYC)."]}}